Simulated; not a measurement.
{"material": "amorphous SiO₂/largely crystalline HfO₂ with an oxide layer of 75% Yb and 25% Be", "family": "dipole layers between amorphous silica and largely crystalline hafnia", "design": {"dopant": "Be", "codopant": "Yb", "share": 75}, "added_cations_1e14_per_cm2": {"Be": 1.81, "Yb": 5.44}, "method": "Learned potentials made this structure. NEP89 quenched the two films, and PET-MAD relaxed them, and then, with every mass set to 25 u, melted the middle of the stack at 5000 K, held it at 3200 K for 4.5 ps, cooled it to 1400 K in 9 ps and then to 100 K, and relaxed it. r²SCAN in VASP at 420 eV (PAW, Γ point, dipole correction) then relaxed it for up to 12 steps, towards 0.12 eV/Å. Atoms tagged 0 stayed where the potentials put them, and those tagged 2 moved as one body. A threshold shift is the vacuum step of a blank, which is the same stack with a layer of HfO₂, less this stack's. The learned potential is poor for open 4f shells, so it melted Lu in place of Yb, and only the DFT relaxation tells the two apart. There Yb is trivalent, with its 4f electrons held in the core, so their levels are left out of the gap. Our DFT code has no PAW file of Eu, Gd or Yb with 4f in the core, so VASP calculated these cells. The undoped ones are our DFT code's.", "check_against_measurements": "This method missed its check: for six elements, differences between mean shifts were 0.32 V off, where 0.25 was allowed and predicting no change gives 0.44. That supports a large change's direction, and not its size. The other quantities are unchecked. No measured shift was compared for Be. No measured shift was compared for Yb.", "limits": "There is no silicon channel, gate metal or fixed charge, and the layer was put at the interface by hand. The potentials have no explicit long-range electrostatics. PET-MAD's energies favour large dipoles more than r²SCAN's do, so it probably exaggerates differences between layers. The slab's free faces can set its gap. The melt's height is fixed by an assumed volume for each oxide, which the added thickness mostly repeats.", "note": "This is one small glass. Its step scatters from glass to glass by 0.6 to 1.2 V, depending on the layer, so only the mean of many is a prediction. A state's shares are of its weight inside VASP's PAW spheres, and another division would give other shares.", "zero_of_the_shifts": "The blank only adds HfO₂ to HfO₂, which should shift nothing, yet its vacuum step lies 0.26 ± 0.05 V from that of the stack with no layer, for an unknown cause. So the zero of these shifts is unsure by about that much, and those from the blank were mostly more negative than the measured ones.", "threshold_shift_of_all_cells_V": {"mean": -0.31, "standard_error": 0.082, "cells": 125, "mean_from_the_stack_with_no_layer": -0.051}, "r2SCAN": {"vacuum_step_hafnia_less_silica_eV": -1.633, "slab_gap_eV": 3.993, "highest_filled_state_shares": {"O": 0.93, "Si": 0.0, "Hf": 0.0, "Yb": 0.06, "Be": 0.0}, "lowest_empty_state_shares": {"O": 0.19, "Si": 0.0, "Hf": 0.81, "Yb": 0.0, "Be": 0.0}, "threshold_shift_V": 0.025, "largest_force_left_eV_per_angstrom": 0.482, "dopants": {"Be": {"effective_coordination_number": 2.99, "oxygen_bond_angstrom": 1.53, "share_of_its_oxygens_on_Si": 0.17, "share_of_its_oxygens_on_Hf": 0.83}, "Yb": {"effective_coordination_number": 4.53, "oxygen_bond_angstrom": 2.16, "share_of_its_oxygens_on_Si": 0.67, "share_of_its_oxygens_on_Hf": 0.48}}, "Si_O_Si_bridges": 41, "oxygens_on_one_Si": 14, "O_O_bonds": 0}, "structure_from_the_learned_potentials": {"cell_angstrom": [10.5, 10.5, 29.0], "elements": "O O O Si O Si O Si O O O Si Si O Si O Si O O Si O O O Si Si O O O Si Si O Si O Si O Si O Si O Si O O Si O Si O O O O Si O O O O O O O O O O Si O Si O Si O O O O O Si O Hf Hf O Hf O O O O O O Hf O Hf Hf O Hf O Hf O O O O O Hf Hf Hf O O Hf O Hf O O O O Hf Hf O O O Hf O O O Hf O O Hf O O O Hf O O O O O O Hf O Hf O O O Hf O O Hf O O Hf O Yb O O O O Yb Be Yb Be O Yb O Yb O O Yb O O O", "tags": "1110100110100011111010010000001110010101011001001011010100111100100011102221121221221211112211121112121211212121221211222122212121112122121212211111111111111111111", "positions_angstrom": [[2.793, 5.691, 10.113], [4.349, 6.766, 14.622], [4.597, 0.604, 10.017], [3.048, 6.274, 8.632], [6.19, 6.296, 10.287], [3.704, 4.766, 6.167], [3.866, 1.414, 7.678], [4.121, 9.708, 10.658], [0.04, 2.943, 14.361], [5.513, 8.206, 5.552], [4.948, 4.041, 10.288], [8.765, 9.824, 6.485], [5.03, 0.634, 8.494], [2.208, 0.648, 5.729], [1.446, 2.105, 14.547], [9.554, 0.083, 12.028], [5.633, 7.412, 9.258], [6.502, 4.392, 12.365], [8.549, 1.412, 9.942], [8.962, 6.721, 6.676], [6.269, 7.53, 16.29], [8.94, 5.704, 7.956], [10.147, 10.12, 5.641], [3.57, 0.498, 13.475], [7.987, 1.631, 8.472], [7.657, 6.452, 5.706], [0.04, 3.918, 9.113], [5.44, 9.821, 7.603], [5.764, 9.775, 5.996], [8.961, 4.293, 8.753], [0.788, 0.952, 15.556], [8.518, 7.195, 13.492], [0.902, 1.173, 9.571], [3.611, 1.467, 6.077], [2.461, 5.691, 5.564], [5.874, 6.523, 15.046], [8.666, 0.412, 7.675], [9.071, 1.469, 11.433], [1.766, 6.825, 7.811], [1.201, 10.05, 9.371], [6.324, 6.992, 7.75], [7.858, 4.332, 10.026], [3.385, 4.323, 10.794], [6.371, 1.542, 8.544], [6.106, 6.777, 6.144], [8.812, 8.083, 12.108], [8.414, 3.063, 7.823], [5.112, 5.533, 5.741], [2.64, 9.525, 9.966], [1.471, 6.856, 6.202], [5.426, 8.732, 10.293], [0.111, 9.147, 10.206], [4.819, 0.511, 5.401], [0.72, 8.837, 12.893], [8.879, 8.308, 7.081], [3.402, 4.428, 12.386], [3.632, 4.993, 7.788], [3.628, 3.132, 5.755], [3.97, 9.996, 12.236], [3.331, 10.038, 14.736], [10.101, 9.062, 11.775], [6.912, 6.918, 13.841], [1.202, 9.896, 6.147], [1.726, 8.403, 5.668], [6.388, 4.73, 10.762], [1.096, 9.805, 7.751], [4.09, 7.516, 8.831], [7.354, 10.024, 5.668], [7.929, 1.985, 12.423], [2.29, 3.183, 10.358], [0.776, 2.737, 10.071], [10.402, 6.494, 5.934], [4.207, 9.437, 23.165], [9.463, 9.432, 23.178], [5.353, 0.684, 23.599], [3.14, 9.399, 19.398], [2.118, 2.876, 17.828], [0.427, 2.432, 21.781], [1.383, 9.608, 18.356], [5.679, 5.936, 21.78], [5.349, 4.186, 23.595], [4.363, 7.641, 19.882], [4.203, 5.933, 23.165], [8.209, 2.432, 21.595], [6.056, 0.972, 17.864], [1.544, 0.684, 22.063], [6.821, 2.916, 18.477], [0.531, 7.696, 18.061], [4.592, 2.579, 17.147], [8.576, 6.1, 19.509], [0.43, 9.433, 21.782], [8.204, 5.935, 21.594], [1.894, 0.827, 19.977], [9.354, 4.154, 19.732], [5.849, 4.911, 15.552], [1.539, 7.682, 22.059], [5.581, 4.368, 17.663], [3.241, 2.429, 19.446], [7.136, 7.712, 19.951], [2.913, 0.688, 23.538], [9.369, 1.813, 15.958], [0.106, 7.678, 23.593], [3.17, 5.953, 19.443], [5.349, 7.684, 23.596], [4.382, 4.136, 19.434], [7.169, 0.711, 19.906], [8.167, 0.684, 23.556], [5.712, 7.587, 18.381], [4.204, 2.433, 23.167], [6.127, 0.3, 15.964], [2.952, 5.93, 21.576], [1.308, 8.05, 16.152], [1.54, 4.182, 22.06], [2.958, 9.444, 21.578], [9.011, 8.068, 14.775], [5.684, 9.437, 21.786], [8.596, 2.206, 19.282], [6.913, 5.728, 18.424], [2.91, 4.185, 23.534], [9.461, 2.429, 23.177], [0.424, 5.931, 21.777], [9.674, 7.784, 19.761], [8.164, 7.684, 23.551], [6.795, 4.184, 22.077], [0.106, 4.181, 23.595], [9.311, 8.876, 17.562], [2.957, 2.431, 21.577], [8.745, 0.169, 14.923], [2.91, 7.686, 23.528], [9.79, 0.527, 19.571], [8.399, 9.446, 19.4], [1.782, 5.898, 17.971], [9.458, 5.93, 23.176], [4.064, 8.827, 17.688], [8.163, 4.183, 23.551], [8.213, 9.441, 21.595], [0.525, 4.312, 18.379], [0.11, 0.681, 23.598], [1.847, 7.636, 19.843], [6.799, 0.685, 22.08], [4.347, 0.715, 19.126], [5.683, 2.434, 21.787], [6.794, 7.685, 22.078], [1.774, 4.194, 19.982], [6.882, 1.129, 14.136], [9.233, 5.786, 13.348], [7.877, 2.792, 14.995], [8.177, 0.993, 17.493], [9.908, 2.798, 17.652], [7.726, 9.201, 16.19], [0.729, 0.226, 19.166], [4.711, 3.855, 13.783], [3.108, 2.733, 16.648], [2.158, 1.353, 13.271], [3.38, 8.259, 15.771], [4.801, 1.635, 13.611], [8.786, 3.825, 13.271], [10.262, 2.645, 11.409], [9.816, 5.934, 17.911], [0.258, 9.358, 14.841], [6.693, 9.414, 18.16], [4.42, 6.052, 17.765], [2.695, 2.966, 15.193]]}, "structure_after_r2SCAN": {"cell_angstrom": [10.5, 10.5, 29.0], "elements": "O O O Si O Si O Si O O O Si Si O Si O Si O O Si O O O Si Si O O O Si Si O Si O Si O Si O Si O Si O O Si O Si O O O O Si O O O O O O O O O O Si O Si O Si O O O O O Si O Hf Hf O Hf O O O O O O Hf O Hf Hf O Hf O Hf O O O O O Hf Hf Hf O O Hf O Hf O O O O Hf Hf O O O Hf O O O Hf O O Hf O O O Hf O O O O O O Hf O Hf O O O Hf O O Hf O O Hf O Yb O O O O Yb Be Yb Be O Yb O Yb O O Yb O O O", "tags": "1110100110100011111010010000001110010101011001001011010100111100100011102221121221221211112211121112121211212121221211222122212121112122121212211111111111111111111", "positions_angstrom": [[2.822, 5.709, 10.128], [5.008, 6.516, 14.536], [4.629, 0.678, 10.027], [3.048, 6.274, 8.632], [6.226, 6.362, 10.261], [3.704, 4.766, 6.167], [3.866, 1.414, 7.678], [4.246, 9.741, 10.635], [0.871, 3.027, 14.445], [5.513, 8.206, 5.552], [5.011, 4.092, 10.162], [8.765, 9.824, 6.485], [5.03, 0.634, 8.494], [2.208, 0.648, 5.729], [2.199, 2.111, 14.643], [9.513, 0.148, 11.976], [5.65, 7.438, 9.217], [6.412, 4.546, 12.298], [8.582, 1.543, 9.954], [8.962, 6.721, 6.676], [6.789, 7.684, 16.13], [8.94, 5.704, 7.956], [10.147, 10.12, 5.641], [4.223, 0.483, 13.491], [7.987, 1.631, 8.472], [7.657, 6.452, 5.706], [0.04, 3.918, 9.113], [5.44, 9.821, 7.603], [5.764, 9.775, 5.996], [8.961, 4.293, 8.753], [1.503, 0.989, 15.649], [9.137, 7.173, 13.493], [1.002, 1.218, 9.452], [3.611, 1.467, 6.077], [2.461, 5.691, 5.564], [6.555, 6.453, 15.031], [8.666, 0.412, 7.675], [9.212, 1.597, 11.4], [1.766, 6.825, 7.811], [1.318, 10.099, 9.336], [6.324, 6.992, 7.75], [7.882, 4.369, 10.015], [3.478, 4.329, 10.733], [6.371, 1.542, 8.544], [6.106, 6.777, 6.144], [9.229, 8.057, 12.108], [8.414, 3.063, 7.823], [5.112, 5.533, 5.741], [2.747, 9.574, 9.962], [1.471, 6.856, 6.202], [5.534, 8.804, 10.164], [0.225, 9.252, 10.191], [4.819, 0.511, 5.401], [1.021, 9.196, 12.827], [8.879, 8.308, 7.081], [3.492, 4.343, 12.336], [3.632, 4.993, 7.788], [3.628, 3.132, 5.755], [4.314, 9.941, 12.224], [4.153, 9.987, 14.758], [10.316, 9.229, 11.773], [7.572, 6.792, 13.824], [1.202, 9.896, 6.147], [1.726, 8.403, 5.668], [6.42, 4.8, 10.708], [1.096, 9.805, 7.751], [4.09, 7.516, 8.831], [7.354, 10.024, 5.668], [8.322, 2.356, 12.486], [2.425, 3.199, 10.209], [0.916, 2.763, 9.954], [10.402, 6.494, 5.934], [5.105, 9.622, 23.072], [10.362, 9.617, 23.084], [6.252, 0.869, 23.506], [3.952, 9.568, 19.328], [2.9, 3.04, 17.806], [1.326, 2.617, 21.687], [2.17, 9.752, 18.324], [6.577, 6.12, 21.687], [6.248, 4.371, 23.501], [5.209, 7.809, 19.844], [5.101, 6.118, 23.071], [9.108, 2.617, 21.501], [6.863, 1.125, 17.907], [2.443, 0.869, 21.969], [7.666, 3.07, 18.475], [1.362, 7.856, 17.982], [5.346, 2.708, 17.275], [9.412, 6.306, 19.42], [1.329, 9.618, 21.689], [9.103, 6.12, 21.5], [2.742, 1.013, 19.886], [10.191, 4.354, 19.669], [6.64, 4.936, 15.676], [2.438, 7.867, 21.965], [6.42, 4.506, 17.699], [4.093, 2.6, 19.367], [7.997, 7.895, 19.866], [3.812, 0.873, 23.445], [10.112, 1.882, 16.009], [1.005, 7.863, 23.499], [3.989, 6.116, 19.377], [6.248, 7.869, 23.502], [5.206, 4.318, 19.43], [8.015, 0.864, 19.86], [9.066, 0.869, 23.462], [6.498, 7.738, 18.338], [5.102, 2.618, 23.074], [6.868, 0.516, 16.023], [3.851, 6.115, 21.482], [2.088, 8.154, 16.071], [2.439, 4.367, 21.967], [3.857, 9.629, 21.484], [9.604, 8.105, 14.75], [6.583, 9.622, 21.692], [9.45, 2.385, 19.254], [7.732, 5.919, 18.366], [3.808, 4.37, 23.44], [10.36, 2.614, 23.084], [1.323, 6.116, 21.684], [10.511, 7.995, 19.637], [9.063, 7.869, 23.457], [7.693, 4.369, 21.983], [1.005, 4.366, 23.502], [10.097, 9.023, 17.389], [3.855, 2.616, 21.483], [9.411, 0.314, 14.912], [3.809, 7.871, 23.434], [10.63, 0.7, 19.509], [9.247, 9.638, 19.271], [2.6, 6.065, 17.902], [10.357, 6.115, 23.083], [4.816, 8.931, 17.646], [9.062, 4.368, 23.457], [9.112, 9.626, 21.501], [1.328, 4.481, 18.323], [1.009, 0.866, 23.504], [2.692, 7.794, 19.776], [7.697, 0.87, 21.986], [5.185, 0.834, 19.136], [6.582, 2.619, 21.693], [7.692, 7.87, 21.984], [2.614, 4.388, 19.904], [7.47, 1.474, 14.236], [9.966, 5.822, 13.332], [8.75, 2.971, 15.04], [8.98, 1.094, 17.532], [10.708, 2.957, 17.628], [8.378, 9.334, 16.106], [1.561, 0.404, 19.106], [4.924, 4.171, 13.72], [3.91, 2.855, 16.67], [2.79, 1.316, 13.365], [4.192, 8.205, 15.779], [5.402, 1.646, 13.578], [9.758, 3.821, 13.314], [10.54, 2.633, 11.384], [10.643, 6.11, 17.839], [0.865, 9.427, 14.851], [7.476, 9.546, 18.1], [5.231, 6.196, 17.729], [3.451, 3.001, 15.232]]}, "run_times": ["melt and quench of 2 cells with the learned potential PET-MAD, 64 runs (163 atoms): 3,358 to 9,322 s each on 4 vCPUs (AMD EPYC).", "r²SCAN relaxation in VASP, 128 runs (163 atoms): 1,114 to 22,033 s each on 16 vCPUs (AMD EPYC, Intel Xeon).", "HSE06 single point in VASP, 4 runs (163 atoms): 1,211 to 2,397 s each on 16 vCPUs (AMD EPYC, Intel Xeon)."]}